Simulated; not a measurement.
{"formula": "Pr2Pd2O5", "space_group": "P4_2/m", "property": "relaxed structure and formation energy", "method": {"name": "r²SCAN", "program": "our DFT code", "known_error": "On compounds of trivalent lanthanides with 4f in the core in our tests, it missed measured volumes by 1.5% and five formation enthalpies by 0.1 eV per atom on average. Its competing phases and elements may have used any of our builds. Put on one zero, their energies agreed within 0.13 meV per atom in nine of ten, but about one magnetic run in fifty ended in another state."}, "notes": ["A learned potential took the relaxation's first steps, and DFT finished it. No distortion of lower symmetry was looked for, except any that an order of spins or orbitals brings, so the crystal may be unstable against one.", "The hull is built from a list of measured and predicted phases of these elements, in the same method. Most of those were relaxed by a learned potential and then loosely by DFT, which in a few left the potential's cell as it was.", "A label such as O1 counts that element's sites, in the structure's order.", "The formation energy is relative to double hcp Pr, fcc Pd (ferromagnetic in r²SCAN, unlike the real metal; the moments lower that metal by about 10 meV per Pd atom) and O₂ molecules.", "Our list of phases has no other structure of this formula, so none was compared.", "Pr is calculated as trivalent, with its 4f electrons held in the core, so their moment and levels are left out. Its PAW file is pslibrary's, regenerated with an added f projector that was set by agreement with VASP.", "Holding 4f in the core leaves false steps in formation energy from one lanthanide to the next. In our tests against measurement, and relative to La₂O₃, the sesquioxides in plain r²SCAN are bound too weakly by 0.4 eV for each Pr, 0.25 for Nd and 0.1 for Sm, and too strongly by up to 0.1 for Tb to Er and 0.2 for Tm. Gd's and Lu's, with 4f in the valence, are 0.15 and 0.2 too weak on that scale. The steps are smaller in alloys. The energy above the hull mostly cancels these steps. A frozen 4f shell overstates the lanthanides' contraction. In our r²SCAN tests against measured cells, insulators' volumes were typically 2% too large with Pr or Nd and 1 to 2% too small with Dy to Tm, against 0.5% too large with Y, La or Lu. Pr's filled 4f level can really lie above the anions' bands, and narrow the gap greatly. Pr₂O₃'s measured optical gap is 3.9 eV (quoted by Boust et al., arXiv:2110.00400), while in our test HSE06 gave 5.3 with Pr's 4f shell frozen.", "In our tests on compounds of Rh, Ir, Pd, Pt or Au with oxygen or a halogen, the gap in r²SCAN was typically 30 to 50% narrower than HSE06's, which may itself be too wide."], "values": {"formation_energy_eV_per_atom": -2.319, "energy_above_hull_meV_per_atom": 0, "band_gap_eV": 1.48, "gap_is_direct": false, "least_direct_gap_eV": 1.6, "density_g_per_cm3": 7.69, "volume_Å3_per_atom": 13.79, "magnetic_order_without_4f_moments": "none", "dimensions_of_bonding": 3, "is_polar": false, "nearest_neighbours_Å": {"Pd–O": 2.03, "Pr–O": 2.35}, "neighbours": {"Pr": "8 O at 2.35 to 2.67 Å [PrO₈ cube]", "Pd": "4 O (2 at 2.03 and 2 at 2.06 Å) and 1 Pd at 2.86 Å [PdO₄ square, angles 84 to 93°]", "O1": "4 Pr at 2.35 Å", "O2": "2 Pd at 2.03 and 2.06 Å (115° apart) and 3 Pr (1 at 2.48, 1 at 2.63 and 1 at 2.67 Å)"}, "shortest_distances_of_other_pairs_Å": {"Pr–Pd": 3.24, "Pr–Pr": 3.48}, "lowest_mixture_of_other_formulas": [{"formula": "Pr2PdO4", "space_group": "Cmce", "share_of_atoms": 0.583, "formation_energy_eV_per_atom": -2.735, "structure_is_from": "Alexandria"}, {"formula": "PrPd2O4", "space_group": "I4_1/a", "share_of_atoms": 0.389, "formation_energy_eV_per_atom": -1.725, "structure_is_from": "the Materials Project"}, {"formula": "Pd", "share_of_atoms": 0.028}], "energy_above_that_mixture_meV_per_atom": -53}, "structure": {"cell": {"a": 6.655, "c": 5.603}, "sites": [["Pr", "4j", 0.108, 0.2621, 0], ["Pd", "4j", 0.4042, 0.6921, 0], ["O", "2e", 0, 0, 0.25], ["O", "8k", 0.1988, 0.5954, 0.2417]], "relaxed_in": "r²SCAN", "before_relaxation": {"source": "a guess, made by putting other elements into another crystal's structure, and relaxing or resizing it with learned potentials", "space_group": "P4_2/m", "cell": {"a": 6.648, "c": 5.628}, "sites": [["Pr", "4j", 0.108, 0.2608, 0], ["Pd", "4j", 0.4047, 0.6937, 0], ["O", "2e", 0, 0, 0.25], ["O", "8k", 0.1993, 0.5972, 0.2419]]}}, "notes_on_the_results": {"notes": ["Through its 8 O, Pr shares a face with 1 Pr, edges with 5 Pr and 5 Pd, and corners with 4 Pr and 2 Pd. Through its 4 O, Pd shares edges with 5 Pr, and corners with 2 Pr and 4 Pd (Pd–O–Pd 115°).", "The relaxed crystal is itself among the listed phases, one built by analogy with a form of Nd₂Pd₂O₅.", "No moments survive from a start with parallel spins.", "The band gap is indirect, from X to Γ. The least direct gap lies at Γ."]}, "run_times": {"relaxation_and_ground_state": ["The learned potential PET-OMat, first guess at the structure, which DFT may not use (18 atoms): 8 s on 4 vCPUs (Intel Xeon).", "Our DFT code, r²SCAN single point, 2 runs (18 atoms): 21 s (36 k-points, spin-polarised) and 29 s (144 k-points) on 4 vCPUs (Intel Xeon).", "Our DFT code, r²SCAN relaxation (18 atoms, 36 k-points, 6 steps): 24 s on 4 vCPUs (Intel Xeon).", "Our DFT code, r²SCAN single point with band energies (18 atoms, 36 k-points, bands at 58 k-points): 13 s on 16 vCPUs (Intel Xeon).", "Our DFT code, r²SCAN single point with band energies, 2 runs (18 atoms, 36 k-points): 22 s (bands at 13 k-points) and 27 s (bands at 22 k-points) on 4 vCPUs (Intel Xeon).", "Together these used 12 vCPU-minutes."]}}